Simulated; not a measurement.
{"material": "amorphous Sr₀.₆Zn₀.₄O₁ on monolayer MoSe₂", "family": "amorphous insulators on monolayer channels", "design": {"channel": "MoSe2", "host": "Sr", "guest": "Zn", "share": 0.4, "nitrogen": 0}, "what": "one periodic stack of amorphous Sr₀.₆Zn₀.₄O₁ and monolayer MoSe₂, with two interfaces", "formula": "Mo12Sr40Zn27H8O71Se24", "method": "A stack is periodic, with one perfect trigonal prismatic sheet of 12 formula units between the two faces of a film of the insulator. The film was melted and quenched alone by the learned potential PET-MAD, with every mass set to 25 u, and four hydrogens on each face, which extra anions balance (two H₂O in an oxide). Restraints kept it within 21 Å, the anions apart, and each hydrogen on an anion near its face. That potential, with D3's dispersion, laid the sheet on the film and set the stack's height. Then r²SCAN+rVV10 relaxed its atoms for up to about eight steps at Γ, and r²SCAN at one other k-point lined up the sheet and the film's middle by the potentials at their atoms. The insulator's edges are medians over 6 cells of the glass alone, which PET-MAD quenched and r²SCAN relaxed. They are from PBE0 with 1/ε∞ of exact exchange, in one snapshot of PET-MAD's zero-point and 300 K vibrations. The sheet is cut from the 2H crystal, as r²SCAN+rVV10 relaxes that. Its edges are the free sheet's in HSE06, each moved as spin–orbit coupling moves r²SCAN's. The code is our DFT code, but for the crystal, the spin–orbit shifts and the glass's ε∞, which are VASP's.", "check_against_measurements": {"summary": "This method failed its check, against 20 barriers for holes by photoemission on MoS₂ and WS₂ of one or more layers. A change of insulator was 1.31 eV off (root mean square), where 0.5 was allowed and predicting no change gives 1.28. The values were 1.0 eV off, and the worst, one each of TiO₂ and ZnO, 2.5 eV. Three changes of channel on silica were 0.95 eV off, against 0.57. Six conduction edges by internal photoemission were from 0.4 eV too low to 1.4 eV too high. These figures are from before hydrogen was tethered to the anions in the melt. The channel's gap, which the barrier for electrons subtracts, is unchecked, as are the density, the permittivity and the bonds.", "properties": {}}, "caveats": ["The barriers rest on the dipoles of the film's faces, which the potential and the assumed amount of hydrogen set, and the standard errors leave that out. The potential feels no long-range field, and nothing keeps a film unpolarised. So a stack's barriers are for the film's middle, between faces whose own can differ by 2 eV. An insulator that is grown on a sheet may meet it quite differently, and its screening of the sheet's gap isn't included.", "A stack has a gap if r²SCAN gives it over 0.3 eV at its one k-point. The others are averaged in, and the mean is unsound if they are the majority.", "By our own rule, a cell is partly crystallised if its cations' strongest Bragg peak is over half a perfect crystal's. Glassy ones have 0.15 to 0.4 of it, and some lie between.", "The hybrid's gaps of these glasses can miss those of real films by about 2 eV either way. Silica's is 9.9 eV against a measured 8.9 (Afanas'ev and Stesmans, 2000).", "The quick quench leaves defects in some films, such as molecules of water, or silicon with under four anions."], "this_stack": {"electron_barrier_ev": 2.559, "hole_barrier_ev": -0.249, "r2scan_gap_at_one_k_point_ev": 0.341}, "mean_of_all_stacks": {"electron_barrier_ev": null, "hole_barrier_ev": null, "percent_with_a_gap": 25.0}, "partly_crystallised": false, "strongest_bragg_peak_of_the_cations": 0.193, "closest_pair_across_without_hydrogen": {"atoms": "Se–Sr", "angstrom": 3.17}, "hydrogens_on_no_anion": 0, "oxygens_with_two_or_more_hydrogens": 0, "quench_ps": 15.9, "structure_from_learned_potential": {"lattice_angstrom": [[11.46, 0.0, 0.0], [-5.73, 9.924, 0.0], [0.0, 0.0, 27.363]], "sites_fractional": [["Mo", 0.1531, 0.6583, 0.0566], ["Se", 0.8205, 0.3268, 0.9957], ["Se", 0.822, 0.3264, 0.1168], ["Mo", 0.32, 0.9946, 0.0572], ["Se", 0.9874, 0.6593, 0.9958], ["Se", 0.9874, 0.6602, 0.117], ["Mo", 0.1537, 0.1592, 0.0561], ["Se", 0.8207, 0.8251, 0.9951], ["Se", 0.8216, 0.8276, 0.1165], ["Mo", 0.3203, 0.4938, 0.0568], ["Se", 0.9884, 0.1602, 0.995], ["Se", 0.9878, 0.1605, 0.1164], ["Mo", 0.4866, 0.8246, 0.0571], ["Se", 0.1552, 0.4936, 0.9956], ["Se", 0.1533, 0.4924, 0.1173], ["Mo", 0.4869, 0.3267, 0.057], ["Se", 0.1551, 0.9931, 0.9955], ["Se", 0.1519, 0.9924, 0.117], ["Mo", 0.6545, 0.661, 0.0565], ["Se", 0.3212, 0.3275, 0.9966], ["Se", 0.3192, 0.3261, 0.1168], ["Mo", 0.8241, 0.9932, 0.0556], ["Se", 0.4871, 0.6594, 0.996], ["Se", 0.487, 0.6592, 0.1177], ["Mo", 0.6546, 0.1615, 0.0561], ["Se", 0.3224, 0.829, 0.9978], ["Se", 0.3185, 0.8258, 0.1169], ["Mo", 0.8217, 0.4933, 0.0566], ["Se", 0.4857, 0.1605, 0.9968], ["Se", 0.4883, 0.1601, 0.117], ["Mo", 0.9873, 0.8263, 0.056], ["Se", 0.6537, 0.4931, 0.9966], ["Se", 0.6549, 0.4942, 0.1168], ["Mo", 0.9884, 0.327, 0.0559], ["Se", 0.6545, 0.9924, 0.9968], ["Se", 0.6561, 0.9931, 0.1146], ["Sr", 0.2066, 0.5302, 0.8344], ["O", 0.7107, 0.9521, 0.8379], ["O", 0.4515, 0.2177, 0.322], ["Zn", 0.2404, 0.6081, 0.5058], ["O", 0.2651, 0.9053, 0.527], ["O", 0.8641, 0.5941, 0.703], ["Zn", 0.9067, 0.6788, 0.6403], ["O", 0.1913, 0.2232, 0.3053], ["O", 0.9841, 0.3372, 0.3326], ["Sr", 0.7054, 0.2849, 0.3354], ["O", 0.2691, 0.6919, 0.4432], ["O", 0.4088, 0.4993, 0.6229], ["O", 0.5855, 0.6401, 0.8817], ["O", 0.5725, 0.568, 0.7182], ["Sr", 0.1139, 0.1503, 0.392], ["O", 0.764, 0.8541, 0.723], ["O", 0.4289, 0.2142, 0.5984], ["Sr", 0.8451, 0.764, 0.3301], ["O", 0.2273, 0.724, 0.8921], ["Zn", 0.3658, 0.2809, 0.2737], ["Sr", 0.1881, 0.2775, 0.6088], ["O", 0.6083, 0.728, 0.3298], ["Sr", 0.3463, 0.1522, 0.5082], ["Sr", 0.3841, 0.6772, 0.3751], ["Sr", 0.0595, 0.7633, 0.4536], ["O", 0.402, 0.7435, 0.811], ["Sr", 0.6512, 0.4376, 0.4566], ["Sr", 0.0601, 0.4449, 0.4198], ["O", 0.3325, 0.9477, 0.6525], ["O", 0.7331, 0.5109, 0.3296], ["O", 0.6133, 0.9195, 0.4122], ["O", 0.1279, 0.4482, 0.6402], ["Sr", 0.858, 0.4864, 0.7805], ["Zn", 0.1836, 0.3819, 0.3175], ["O", 0.1384, 0.8839, 0.2877], ["Sr", 0.6955, 0.0208, 0.7561], ["Zn", 0.0353, 0.723, 0.2566], ["O", 0.9533, 0.5426, 0.2526], ["Zn", 0.1862, 0.8656, 0.8722], ["O", 0.1428, 0.1292, 0.5378], ["Zn", 0.3326, 0.8548, 0.7915], ["O", 0.589, 0.0931, 0.8913], ["Zn", 0.2996, 0.5923, 0.6177], ["O", 0.4086, 0.2392, 0.7378], ["O", 0.5251, 0.5695, 0.4431], ["Sr", 0.0679, 0.04, 0.2494], ["O", 0.9793, 0.2063, 0.4486], ["O", 0.3685, 0.6962, 0.6829], ["Sr", 0.5274, 0.1667, 0.6741], ["Sr", 0.4036, 0.9251, 0.4541], ["O", 0.6518, 0.4731, 0.5431], ["O", 0.0615, 0.6869, 0.6168], ["Zn", 0.78, 0.6919, 0.7285], ["O", 0.5527, 0.1371, 0.4043], ["Sr", 0.8317, 0.2237, 0.8719], ["O", 0.4688, 0.0001, 0.7462], ["Sr", 0.9631, 0.4394, 0.5797], ["Sr", 0.5281, 0.1804, 0.8169], ["O", 0.839, 0.6832, 0.4172], ["Sr", 0.8402, 0.1824, 0.6451], ["Sr", 0.79, 0.6191, 0.8798], ["O", 0.9533, 0.2123, 0.5684], ["O", 0.3937, 0.2728, 0.8802], ["O", 0.9009, 0.9967, 0.3467], ["Zn", 0.0194, 0.8148, 0.7957], ["O", 0.2237, 0.9713, 0.4056], ["Sr", 0.715, 0.4928, 0.242], ["O", 0.6146, 0.9859, 0.6538], ["Zn", 0.7822, 0.6711, 0.5483], ["Zn", 0.106, 0.7364, 0.5501], ["O", 0.9229, 0.1566, 0.7203], ["O", 0.0584, 0.6441, 0.3615], ["Sr", 0.188, 0.9797, 0.601], ["Zn", 0.9111, 0.1555, 0.3084], ["Sr", 0.2401, 0.001, 0.7274], ["Zn", 0.4334, 0.8826, 0.6893], ["O", 0.4898, 0.4664, 0.2606], ["O", 0.0333, 0.2315, 0.8361], ["Sr", 0.229, 0.205, 0.8143], ["O", 0.3049, 0.9939, 0.8279], ["Sr", 0.5082, 0.4671, 0.3523], ["Sr", 0.7131, 0.7898, 0.4444], ["Zn", 0.9746, 0.2798, 0.7731], ["O", 0.3655, 0.7025, 0.5604], ["Zn", 0.9542, 0.0047, 0.7117], ["Zn", 0.3894, 0.1441, 0.3862], ["O", 0.2497, 0.5626, 0.2958], ["Sr", 0.4596, 0.6585, 0.255], ["O", 0.6872, 0.0657, 0.3125], ["O", 0.6296, 0.2436, 0.2369], ["O", 0.9283, 0.4846, 0.8677], ["Zn", 0.7046, 0.9183, 0.3457], ["Sr", 0.6074, 0.7589, 0.656], ["Zn", 0.5159, 0.4181, 0.7627], ["O", 0.3727, 0.8699, 0.3394], ["Sr", 0.117, 0.6285, 0.696], ["O", 0.0096, 0.8308, 0.8729], ["Sr", 0.919, 0.9735, 0.8423], ["O", 0.4862, 0.8816, 0.2234], ["O", 0.3921, 0.2794, 0.4327], ["O", 0.7765, 0.2482, 0.7901], ["O", 0.7008, 0.7874, 0.5303], ["O", 0.5756, 0.142, 0.5174], ["O", 0.8712, 0.7582, 0.2388], ["Sr", 0.5166, 0.8445, 0.8866], ["Sr", 0.5938, 0.4602, 0.6385], ["O", 0.255, 0.4212, 0.3858], ["O", 0.8258, 0.7079, 0.7987], ["O", 0.8185, 0.3902, 0.4179], ["O", 0.7296, 0.3158, 0.6226], ["Zn", 0.544, 0.9986, 0.3624], ["Zn", 0.062, 0.5243, 0.3023], ["Zn", 0.8694, 0.5526, 0.3805], ["O", 0.2418, 0.428, 0.5048], ["Zn", 0.4888, 0.4602, 0.8601], ["Sr", 0.7132, 0.0875, 0.223], ["Sr", 0.7462, 0.1639, 0.4545], ["O", 0.0563, 0.9969, 0.7707], ["Sr", 0.484, 0.5787, 0.5361], ["O", 0.7634, 0.6987, 0.6201], ["Sr", 0.3889, 0.0106, 0.2695], ["Sr", 0.4629, 0.9405, 0.578], ["O", 0.9147, 0.1125, 0.2417], ["Zn", 0.3398, 0.4193, 0.4463], ["O", 0.0538, 0.5763, 0.5101], ["O", 0.6275, 0.4309, 0.8187], ["Sr", 0.9115, 0.9655, 0.5662], ["O", 0.9703, 0.7944, 0.5348], ["O", 0.0495, 0.0323, 0.6499], ["O", 0.3706, 0.4501, 0.8016], ["O", 0.092, 0.4675, 0.7594], ["Sr", 0.3071, 0.48, 0.7156], ["O", 0.3106, 0.1438, 0.2198], ["Zn", 0.1925, 0.8367, 0.3521], ["Zn", 0.6114, 0.2783, 0.5662], ["O", 0.1437, 0.7717, 0.7652], ["Zn", 0.0697, 0.2408, 0.5094], ["Sr", 0.5919, 0.7062, 0.7964], ["H", 0.3321, 0.1916, 0.1894], ["H", 0.4461, 0.8596, 0.1914], ["H", 0.8606, 0.7753, 0.2051], ["H", 0.5582, 0.2321, 0.2152], ["H", 0.5455, 0.116, 0.9165], ["H", 0.0014, 0.556, 0.8857], ["H", 0.3862, 0.2559, 0.9147], ["H", 0.1947, 0.7, 0.925]]}, "structure_after_r2scan": {"lattice_angstrom": [[11.46, 0.0, 0.0], [-5.73, 9.924, 0.0], [0.0, 0.0, 27.363]], "sites_fractional": [["Mo", 0.1481, 0.6526, 0.0552], ["Se", 0.8162, 0.32, 0.9947], ["Se", 0.818, 0.3208, 0.1167], ["Mo", 0.3156, 0.9881, 0.0562], ["Se", 0.9819, 0.6534, 0.994], ["Se", 0.9832, 0.654, 0.1164], ["Mo", 0.1488, 0.1528, 0.0554], ["Se", 0.8166, 0.8195, 0.9937], ["Se", 0.8176, 0.8209, 0.1158], ["Mo", 0.316, 0.4881, 0.0559], ["Se", 0.9841, 0.1538, 0.9939], ["Se", 0.9836, 0.1537, 0.1168], ["Mo", 0.4828, 0.8191, 0.0561], ["Se", 0.1496, 0.4866, 0.9944], ["Se", 0.1484, 0.4869, 0.1166], ["Mo", 0.4826, 0.3207, 0.0564], ["Se", 0.1493, 0.9862, 0.9939], ["Se", 0.1472, 0.9855, 0.1165], ["Mo", 0.6494, 0.6546, 0.0556], ["Se", 0.3162, 0.3211, 0.9955], ["Se", 0.3146, 0.3207, 0.1164], ["Mo", 0.8196, 0.9875, 0.0551], ["Se", 0.4827, 0.6532, 0.9947], ["Se", 0.4828, 0.6536, 0.1171], ["Mo", 0.6502, 0.155, 0.0558], ["Se", 0.3178, 0.8226, 0.9956], ["Se", 0.3139, 0.8191, 0.1159], ["Mo", 0.8172, 0.4871, 0.0557], ["Se", 0.4821, 0.1549, 0.9959], ["Se", 0.4833, 0.1535, 0.1169], ["Mo", 0.983, 0.8197, 0.0548], ["Se", 0.6488, 0.4868, 0.9952], ["Se", 0.6505, 0.4882, 0.1165], ["Mo", 0.9834, 0.3196, 0.0554], ["Se", 0.6516, 0.9879, 0.9957], ["Se", 0.6519, 0.9865, 0.1149], ["Sr", 0.205, 0.5248, 0.835], ["O", 0.7168, 0.9486, 0.841], ["O", 0.4553, 0.226, 0.3212], ["Zn", 0.2424, 0.6151, 0.5063], ["O", 0.263, 0.91, 0.5292], ["O", 0.9053, 0.6401, 0.7131], ["Zn", 0.91, 0.6807, 0.6434], ["O", 0.195, 0.2356, 0.3037], ["O", 0.9885, 0.3509, 0.3296], ["Sr", 0.7132, 0.2949, 0.3367], ["O", 0.273, 0.701, 0.4436], ["O", 0.4037, 0.4954, 0.6221], ["O", 0.5817, 0.631, 0.8849], ["O", 0.5717, 0.5581, 0.7183], ["Sr", 0.1201, 0.1578, 0.3899], ["O", 0.7572, 0.849, 0.7235], ["O", 0.4307, 0.2028, 0.5991], ["Sr", 0.8512, 0.7735, 0.3314], ["O", 0.1999, 0.7116, 0.8896], ["Zn", 0.369, 0.29, 0.2729], ["Sr", 0.1799, 0.2831, 0.6036], ["O", 0.6145, 0.7368, 0.3306], ["Sr", 0.3479, 0.1557, 0.5074], ["Sr", 0.3902, 0.6877, 0.3757], ["Sr", 0.0641, 0.7729, 0.4568], ["O", 0.4053, 0.7377, 0.8171], ["Sr", 0.6532, 0.4427, 0.4565], ["Sr", 0.0658, 0.4549, 0.4184], ["O", 0.3297, 0.9422, 0.6565], ["O", 0.7404, 0.5205, 0.3295], ["O", 0.6221, 0.9288, 0.4119], ["O", 0.1252, 0.4477, 0.6403], ["Sr", 0.8614, 0.4761, 0.7832], ["Zn", 0.1894, 0.3953, 0.3163], ["O", 0.1421, 0.896, 0.2904], ["Sr", 0.6978, 0.0156, 0.7572], ["Zn", 0.0443, 0.7374, 0.258], ["O", 0.9669, 0.5597, 0.2473], ["Zn", 0.1582, 0.859, 0.8674], ["O", 0.1451, 0.1349, 0.5345], ["Zn", 0.3369, 0.85, 0.7989], ["O", 0.5863, 0.0835, 0.8941], ["Zn", 0.2975, 0.5923, 0.6174], ["O", 0.4163, 0.2323, 0.7401], ["O", 0.5287, 0.5746, 0.4431], ["Sr", 0.0668, 0.0481, 0.2518], ["O", 0.9831, 0.2123, 0.4437], ["O", 0.3716, 0.6905, 0.6841], ["Sr", 0.5353, 0.1614, 0.6755], ["Sr", 0.4101, 0.9343, 0.4561], ["O", 0.6457, 0.4667, 0.5434], ["O", 0.06, 0.6814, 0.6188], ["Zn", 0.7671, 0.685, 0.7282], ["O", 0.5591, 0.1469, 0.405], ["Sr", 0.8309, 0.2043, 0.8714], ["O", 0.4716, 0.99, 0.7506], ["Sr", 0.9605, 0.4419, 0.5796], ["Sr", 0.5297, 0.1755, 0.819], ["O", 0.8472, 0.6966, 0.4171], ["Sr", 0.8451, 0.1755, 0.643], ["Sr", 0.792, 0.6138, 0.8812], ["O", 0.951, 0.2194, 0.5627], ["O", 0.3924, 0.2636, 0.8799], ["O", 0.911, 0.0105, 0.3399], ["Zn", 0.0018, 0.7874, 0.7718], ["O", 0.2301, 0.98, 0.408], ["Sr", 0.7246, 0.5069, 0.2424], ["O", 0.6135, 0.986, 0.6555], ["Zn", 0.7803, 0.6663, 0.5517], ["Zn", 0.1074, 0.7391, 0.5529], ["O", 0.9206, 0.1515, 0.7201], ["O", 0.0637, 0.6517, 0.3595], ["Sr", 0.1922, 0.9883, 0.6042], ["Zn", 0.9166, 0.1703, 0.3051], ["Sr", 0.2571, 0.9954, 0.7333], ["Zn", 0.4348, 0.8767, 0.6919], ["O", 0.4963, 0.4753, 0.259], ["O", 0.0349, 0.2205, 0.835], ["Sr", 0.2284, 0.1986, 0.8126], ["O", 0.2984, 0.9903, 0.8297], ["Sr", 0.5139, 0.4763, 0.352], ["Sr", 0.7131, 0.7929, 0.4463], ["Zn", 0.9779, 0.2731, 0.773], ["O", 0.3683, 0.7056, 0.5613], ["Zn", 0.9516, 0.0003, 0.7076], ["Zn", 0.3953, 0.1522, 0.3861], ["O", 0.2575, 0.5767, 0.2946], ["Sr", 0.4687, 0.6712, 0.2561], ["O", 0.6922, 0.0751, 0.3117], ["O", 0.6336, 0.2589, 0.2346], ["O", 0.9236, 0.4726, 0.8701], ["Zn", 0.7136, 0.9298, 0.3451], ["Sr", 0.6071, 0.757, 0.6536], ["Zn", 0.5194, 0.412, 0.7642], ["O", 0.378, 0.8796, 0.3406], ["Sr", 0.1256, 0.6292, 0.6967], ["O", 0.9972, 0.8317, 0.8933], ["Sr", 0.9205, 0.9505, 0.8377], ["O", 0.4878, 0.89, 0.2221], ["O", 0.3977, 0.2876, 0.4322], ["O", 0.7753, 0.2407, 0.7918], ["O", 0.6991, 0.7827, 0.5333], ["O", 0.5738, 0.1345, 0.5175], ["O", 0.8779, 0.7729, 0.2398], ["Sr", 0.5247, 0.8372, 0.8896], ["Sr", 0.5768, 0.4443, 0.6358], ["O", 0.2626, 0.4325, 0.3842], ["O", 0.8274, 0.712, 0.8018], ["O", 0.8239, 0.3991, 0.4181], ["O", 0.7318, 0.3142, 0.624], ["Zn", 0.5507, 0.0081, 0.3633], ["Zn", 0.0687, 0.538, 0.3001], ["Zn", 0.8766, 0.5636, 0.3813], ["O", 0.2431, 0.4338, 0.5034], ["Zn", 0.4878, 0.4518, 0.8614], ["Sr", 0.7105, 0.0986, 0.2233], ["Sr", 0.7529, 0.1728, 0.4557], ["O", 0.0555, 0.9826, 0.7632], ["Sr", 0.4826, 0.579, 0.5355], ["O", 0.7549, 0.6775, 0.6243], ["Sr", 0.3892, 0.0164, 0.2715], ["Sr", 0.4582, 0.9414, 0.58], ["O", 0.9183, 0.1277, 0.237], ["Zn", 0.3418, 0.4245, 0.4454], ["O", 0.0567, 0.5824, 0.5106], ["O", 0.6305, 0.4269, 0.8207], ["Sr", 0.9155, 0.9723, 0.5606], ["O", 0.9676, 0.7925, 0.5375], ["O", 0.0301, 0.0418, 0.642], ["O", 0.373, 0.4445, 0.8018], ["O", 0.0927, 0.4615, 0.7596], ["Sr", 0.3047, 0.471, 0.7143], ["O", 0.3123, 0.1485, 0.2194], ["Zn", 0.1973, 0.845, 0.3549], ["Zn", 0.6154, 0.2723, 0.5661], ["O", 0.1525, 0.7613, 0.7705], ["Zn", 0.0719, 0.2473, 0.5048], ["Sr", 0.5863, 0.6969, 0.7977], ["H", 0.3362, 0.1979, 0.1891], ["H", 0.435, 0.8606, 0.1926], ["H", 0.8604, 0.7908, 0.207], ["H", 0.5471, 0.2484, 0.2259], ["H", 0.5266, 0.1, 0.9139], ["H", 0.0042, 0.5508, 0.8824], ["H", 0.3712, 0.2388, 0.9136], ["H", 0.1604, 0.6921, 0.9218]]}, "definitions": "The barrier for holes is the channel's valence edge less the insulator's, and that for electrons is the insulator's conduction edge less the channel's. By our own rule, the glass's valence edge passes over one filled level for every 20 anions, which in oxides usually puts it 0.2 to 0.7 eV under the highest, and with nitrogen can put it further. Its conduction edge passes over up to as many empty levels that are spread over fewer than ten atoms.", "notes_on_the_results": {"why_null": "Most of this design's stacks have no gap, so charge can cross their interfaces and pin the line-up. The mean barriers are left null, as are those of each stack with no gap."}, "run_times": ["r²SCAN and HSE06 on the channel in our DFT code, 2 runs (3 to 12 atoms): 10 to 58 s each on 16 vCPUs (AMD EPYC).", "melt, quench and vibrations of the glass with PET-MAD, 6 runs (114 atoms): 1,550 to 1,658 s each on 4 vCPUs (AMD EPYC).", "r²SCAN relaxation of the glass in our DFT code, 6 runs (114 atoms): 339 to 932 s each on 16 vCPUs (AMD EPYC).", "levels of the glass in our DFT code, once with HSE06 and twice with dielectric-dependent PBE0, 6 runs (114 atoms): 404 to 827 s each on 16 vCPUs (AMD EPYC, Intel Xeon).", "melt and quench of the film with PET-MAD, 16 runs (146 atoms): 1,194 to 2,770 s each on 4 vCPUs (AMD EPYC, Intel Xeon).", "relaxation of the sheet on the film with PET-MAD and D3, 16 runs (182 atoms): 185 to 622 s each on 4 vCPUs (AMD EPYC, Intel Xeon).", "r²SCAN+rVV10 relaxation of the stack in our DFT code, 16 runs (182 atoms): 108 to 421 s each on 16 vCPUs (AMD EPYC, Intel Xeon)."]}